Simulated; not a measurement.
{"formula": "CuNbO3", "space_group": "C2/m", "property": "dielectric response", "method": {"name": "r²SCAN perturbation theory, at 0 K", "program": "dft", "known_error": "In our tests against measurements, in r²SCAN, electronic permittivities over 5, in transition metals' compounds, were typically 16% too high (12 crystals), and static ones under 20 in those compounds were 13% off (10, mostly measured at room temperature)."}, "notes": ["In our tests on crystals that have gaps under 1.5 eV and no Pb or Bi, the electronic permittivity was up to 40% off.", "Our six compounds of Cu had electronic permittivities 15 to 38% too high.", "The indices and the reflectance, at normal incidence, hold well below the gap and above the vibrations, and the polarisability is by Clausius and Mossotti's relation. A single permittivity is a mean over directions, and the single index and the reflectance follow from the mean electronic permittivity. The principal indices are listed lowest first, and the birefringence is their spread.", "Tensors have x along a and y in the plane of a and b, and a Born tensor is that of the atom at its site's listed position, with a row for each direction of the field. An element's sites are numbered in the structure's order.", "The listed frequencies are harmonic, at Γ and transverse, with each degenerate set given once. Stability away from Γ wasn't calculated.", "The remaining notes are on the crystal's structure and ground state.", "r²SCAN binds monovalent Cu in oxides too weakly against divalent Cu and the metal, by about 0.1 eV for each Cu atom in our test against measurement. So it makes Cu₂O unstable against CuO and Cu, though the real one is stable.", "r²SCAN puts Cu's and Ag's filled d levels too high, so such a compound's gap is typically 0.8 to 1.5 eV too narrow, and can close."], "structure": {"cell": {"a": 9.544, "b": 8.55, "c": 6.745, "beta": 90.47}, "sites": [["Cu", "4g", 0, 0.1536, 0], ["Cu", "4i", 0.2185, 0, 0.2057], ["Nb", "4h", 0, 0.2014, 0.5], ["Nb", "4i", 0.252, 0, 0.7297], ["O", "4i", 0.1287, 0, 0.4435], ["O", "4i", 0.3161, 0, 0.9803], ["O", "8j", 0.0956, 0.1635, 0.761], ["O", "8j", 0.131, 0.3381, 0.3913]], "relaxed_in": "r²SCAN", "starting_structure": "a measured one from the Crystallography Open Database"}, "values": {"static_permittivity": 18.3, "electronic_permittivity": 5.78, "ionic_permittivity": 12.5, "refractive_index": 2.4, "principal_refractive_indices": [2.298, 2.304, 2.6], "birefringence": 0.302, "reflectance_below_the_gap": 0.17, "electronic_polarisability_Å3_per_formula_unit": 10.1, "static_permittivity_tensor": [[25.4, 0, -1.9], [0, 19.0, 0], [-1.9, 0, 10.5]], "electronic_permittivity_tensor": [[5.69, 0, -0.66], [0, 5.31, 0], [-0.66, 0, 6.35]], "born_charges_e": [{"site": "Cu1", "mean": 0.76, "tensor": [[0.69, 0, -0.22], [0, 0.65, 0], [-0.17, 0, 0.95]]}, {"site": "Cu2", "mean": 0.61, "tensor": [[0.51, 0, -0.14], [0, 0.46, 0], [0, 0, 0.84]]}, {"site": "Nb1", "mean": 6.93, "tensor": [[6.97, 0, 0.04], [0, 7.15, 0], [-0.79, 0, 6.68]]}, {"site": "Nb2", "mean": 6.64, "tensor": [[7.43, 0, -1.59], [0, 6.88, 0], [-0.29, 0, 5.62]]}, {"site": "O1", "mean": -2.26, "tensor": [[-1.99, 0, -0.47], [0, -2.56, 0], [0.19, 0, -2.22]]}, {"site": "O2", "mean": -1.54, "tensor": [[-1.02, 0, 0.1], [0, -0.82, 0], [-0.65, 0, -2.77]]}, {"site": "O3", "mean": -2.29, "tensor": [[-2.45, 0.82, -0.64], [0.8, -1.77, 0.83], [-0.58, 0.25, -2.66]]}, {"site": "O4", "mean": -3.28, "tensor": [[-3.84, -2.86, 1.78], [-2.85, -4.11, 1.82], [1.43, 1.28, -1.88]]}], "infrared_active_frequencies_cm-1": [81, 92, 95, 108, 142, 161, 165, 220, 227, 248, 248, 256, 282, 301, 321, 374, 407, 416, 458, 476, 481, 580, 596, 657, 762, 801, 879], "permittivity_that_each_adds": [0.02, 0.02, 0.17, 0.73, 0.88, 0.5, 0.01, 2.21, 0.92, 0.16, 0.03, 0.41, 0.14, 1.67, 0.22, 0.4, 0.08, 0.62, 1.15, 0.12, 0.53, 0.19, 0.38, 0.0, 0.62, 0.25, 0.07], "other_optical_frequencies_cm-1": [38, 72, 92, 96, 117, 124, 126, 127, 135, 171, 172, 195, 257, 261, 281, 299, 336, 350, 386, 397, 420, 453, 483, 495, 591, 594, 610, 690, 834, 883], "highest_polar_longitudinal_frequency_cm-1": 925}, "ground_state": {"method": "r²SCAN", "program": "dft", "energy_above_hull_meV_per_atom": 32, "magnetic_order": "none"}, "notes_on_the_results": {"notes": ["Of the 12.5 that the ions add to the mean permittivity, 2.21 comes from the vibration at 220 cm⁻¹ (kinetic energy 61% O, 25% Nb and 14% Cu), 1.67 from that at 301 cm⁻¹ (58% O and 40% Nb) and 1.15 from that at 458 cm⁻¹ (87% O). The lowest vibration that adds 0.1 or more is at 95 cm⁻¹ (60% Cu, 28% Nb and 12% O), and adds 0.17. The polar vibrations' mean frequency, weighted by what each adds and taken over inverse squares, is 220 cm⁻¹.", "The lowest optical vibration's kinetic energy is 75% Nb, 15% O and 10% Cu, and the highest one's 96% O.", "The structure's symmetry forbids piezoelectricity."]}, "run_times": {"this_property": ["r²SCAN DFPT Γ-point phonons, permittivity and Born charges with their ground state (20 atoms, 96 k-points, 384-point k-mesh for the field's response in a reduced basis): 15 min on 16 vCPUs (AMD EPYC)."]}}